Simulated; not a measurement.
{"formula": "ScVO4", "space_group": "I4_1/a", "property": "a calculation that gave no result", "of": {"calculation": "a search for hops corrected in HSE06", "settings": {"ion": "Sc", "by": "vacancy", "directions": 1}}, "method": {"name": "a search for hops corrected in HSE06, for the crystal as relaxed in r²SCAN", "program": "dft"}, "notes": ["The remaining notes are on the crystal's structure and ground state.", "In our tests on thirteen oxides of pentavalent V, the gap in r²SCAN was from 13% narrower than the measured one to 30% wider, and more often wider."], "structure": {"origin_choice": 2, "cell": {"a": 4.851, "c": 10.621}, "sites": [["Sc", "4a", 0, 0.25, 0.125], ["V", "4b", 0, 0.25, 0.625], ["O", "16f", 0.1617, 0.0111, 0.2928]], "relaxed_in": "r²SCAN", "starting_structure": "a calculated one from the Open Quantum Materials Database"}, "ground_state": {"method": "r²SCAN", "program": "dft", "energy_above_hull_meV_per_atom": 24, "magnetic_order": "none"}, "notes_on_the_results": {"notes": ["No barrier is given for Sc by vacancies, since HSE06's saddle wasn't reached in 10 steps. The search ran in the learned potential PET-MAD, in a supercell of 96 atoms that repeats every 9.7 Å, with the crystal's lattice held. The vacancy is made by removing Sc³⁺, against a uniform background charge. A real vacancy may take a lower charge than that. The lattice is r²SCAN's, and HSE06's own could give another barrier. r²SCAN by the DFT code ran first, and put the saddle that seems to limit the path at 2.81 eV, with no correction for the cell's size. That isn't HSE06's value. Energies are counted from the vacancy's lowest form, and the potential's values, with the same correction for the cell's size, are in brackets. Those values and all of the potential's other figures below come from structures that the potential relaxed and DFT didn't. The hops calculated in HSE06 are one of 3.60 Å along ⟨201⟩, with its saddle at 2.44 eV (2.57); one of 4.85 Å along a, at 2.83 eV (2.60). DFT's steps broke off before they had settled the saddle at 2.83 eV, so that energy is only the last step's, and is no result. The potential's own energies, on structures that it relaxed and DFT didn't, give 2.57 eV. Taken as they stand, DFT's give a path in all three directions at 2.44 eV, which includes −0.12 eV for the cell's size, from structures that the potential relaxed and DFT didn't. That figure comes from a run that broke down, so it is no result. In the supercell the potential has 2.68 eV for the saddle that limits its own easiest path, and on the same structures, with no atom moved, a second potential, PET-OMat, has 2.86 eV.", "The remaining notes are on the crystal's structure and ground state.", "The crystal lies 24 meV per atom above another structure of this formula, a measured one (COD 4501809) in space group I4_1/amd."]}, "run_times": {"this_calculation": ["HSE06 single point, 17 runs: from 10 s (12 atoms, 4×4×4 k-mesh) to 76 s (95 atoms, 1 k-point, charged cell) on 16 vCPUs (AMD EPYC), summing to 16 min.", "r²SCAN single point, 5 runs: from 7 s (12 atoms, 4×4×4 k-mesh) to 28 s (95 atoms, 1 k-point, charged cell) on 4 vCPUs (AMD EPYC), summing to 1.9 min.", "The learned potential PET-MAD, relaxations and nudged elastic bands for a vacancy's hops, then single points of the smaller cell in PET-OMat (95 atoms, at least 2 paths, minima and saddles relaxed again with 191 atoms): 10 min on 16 vCPUs (AMD EPYC).", "The learned potential PET-MAD, finite-difference Hessian to precondition DFT's steps, 3 runs (95 atoms): 94 s to 2.5 min each on 4 vCPUs, summing to 6.4 min.", "r²SCAN single point, 2 runs (95 atoms, 1 k-point, charged cell): 30 to 35 s each on 4 vCPUs (AMD EPYC).", "Together these used 7.5 vCPU-hours."]}}